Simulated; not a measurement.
{"series": "Capture at the levels of C_O–La_Hf in monoclinic HfO₂", "what_changes": "the charge", "about": "These values are gathered from the members' own records, and the series may have further members that aren't given here. A pair of members is compared in the methods that have both. The methods disagree on it if two put it in opposite orders, each by more than any stated margin, and it's otherwise too close to tell if one is within that margin. Signs are counted likewise. A percentage is null where the mean size is within the margin. Agreement between methods doesn't show that they're right.", "quantities": [{"quantity": "the level above the valence band, in eV", "methods_and_checks": ["DFT, in supercells of 120 to 224 sites, with the screened hybrid HSE06, r²SCAN with 1/ε∞ of exact exchange (DD-r²SCAN), the middle-range hybrid HISS and plain r²SCAN. Each has its own band edges and its own curves, along the line between the two charges' minima. A small v is a vacancy. HSE06's levels passed their lab check, missing 55 measured ones, mostly in Si, Ge and GaN, by 0.13 eV on average (10% of the gap), while HISS's and r²SCAN's failed it. HSE06's differences within a host missed by 0.14 eV, nearly their own mean size, its only three in oxides were about 0.4 eV too shallow, and no gate oxide or silicon nitride was checked."], "members": [{"member": "(+3/+2)", "note": "It lies on site 2 of O's 2 kinds (3 Hf at a mean 2.08 Å in the crystal). Its own record has further notes. In C_O–La_Hf(+3), C has left its site. In C_O–La_Hf(+2), C has left its site.", "HSE06": 3.05, "DD-r²SCAN": 3.39, "HISS": 3.57, "r²SCAN": 2.19}, {"member": "(+1/0)", "note": "It lies on site 2 of O's 2 kinds (3 Hf at a mean 2.08 Å in the crystal). +1 is never the stable charge. Its own record has further notes. In C_O–La_Hf(+1), C has left its site. In C_O–La_Hf(0), C has left its site.", "HSE06": 3.06, "DD-r²SCAN": 3.57, "HISS": 3.72, "r²SCAN": 2.31}, {"member": "(0/-1)", "note": "It lies on site 1 of O's 2 kinds (4 Hf at a mean 2.20 Å in the crystal).", "HSE06": 3.24, "DD-r²SCAN": 3.75, "HISS": 3.87, "r²SCAN": 2.5}, {"member": "(-2/-3)", "note": "It lies on site 1 of O's 2 kinds (4 Hf at a mean 2.20 Å in the crystal). Its own record has further notes.", "HSE06": 3.95, "DD-r²SCAN": 4.51, "HISS": 4.7, "r²SCAN": 3.21}], "agreement": {"margin": 0.03, "all methods": {"on_each_member's_sign": {"agree": 4, "disagree": 0}, "on_each_pair's_order": {"agree": 5, "disagree": 0}}, "DD-r²SCAN against HSE06": {"on_each_member's_sign": {"agree": 4, "disagree": 0}, "on_each_pair's_order": {"agree": 5, "disagree": 0}, "mean_absolute_difference_as_percent_of_the_mean_size": 14.4, "mean_absolute_difference_in_changes_between_members_as_percent_of_their_mean_size": 22.9}, "HISS against HSE06": {"on_each_member's_sign": {"agree": 4, "disagree": 0}, "on_each_pair's_order": {"agree": 5, "disagree": 0}, "mean_difference": 0.64, "mean_absolute_difference_as_percent_of_the_mean_size": 19.2, "mean_absolute_difference_in_changes_between_members_as_percent_of_their_mean_size": 25.0}, "r²SCAN against HSE06": {"on_each_member's_sign": {"agree": 4, "disagree": 0}, "on_each_pair's_order": {"agree": 5, "disagree": 0}, "mean_difference": -0.773, "mean_absolute_difference_as_percent_of_the_mean_size": 23.2, "mean_absolute_difference_in_changes_between_members_as_percent_of_their_mean_size": 12.8}}}, {"quantity": "the mean of the two charges' relaxation energies, in eV", "methods_and_checks": ["DFT, in supercells of 120 to 224 sites, with the screened hybrid HSE06, r²SCAN with 1/ε∞ of exact exchange (DD-r²SCAN), the middle-range hybrid HISS and plain r²SCAN. Each has its own band edges and its own curves, along the line between the two charges' minima. A small v is a vacancy. These missed their lab check: 20 in HSE06, mostly in GaN, were too large by 0.17 eV on average (53% of their mean), as an offset and not a factor, though changes within a host were good to 28%."], "members": [{"member": "(+3/+2)", "note": "It lies on site 2 of O's 2 kinds (3 Hf at a mean 2.08 Å in the crystal). Its own record has further notes. In C_O–La_Hf(+3), C has left its site. In C_O–La_Hf(+2), C has left its site.", "HSE06": 1.41, "DD-r²SCAN": 1.49, "HISS": 1.54, "r²SCAN": 1.33}, {"member": "(+1/0)", "note": "It lies on site 2 of O's 2 kinds (3 Hf at a mean 2.08 Å in the crystal). +1 is never the stable charge. Its own record has further notes. In C_O–La_Hf(+1), C has left its site. In C_O–La_Hf(0), C has left its site.", "HSE06": 1.16, "DD-r²SCAN": 1.2, "HISS": 1.26, "r²SCAN": 1.09}, {"member": "(0/-1)", "note": "It lies on site 1 of O's 2 kinds (4 Hf at a mean 2.20 Å in the crystal).", "HSE06": 1.13, "DD-r²SCAN": 1.17, "HISS": 1.21, "r²SCAN": 1.07}, {"member": "(-2/-3)", "note": "It lies on site 1 of O's 2 kinds (4 Hf at a mean 2.20 Å in the crystal). Its own record has further notes.", "DD-r²SCAN": 0.98, "r²SCAN": 0.89}]}, {"quantity": "the classical barrier to capturing an electron, in eV, where the level is in the gap and the curves give one under 2.5", "methods_and_checks": ["DFT, in supercells of 120 to 224 sites, with the screened hybrid HSE06, r²SCAN with 1/ε∞ of exact exchange (DD-r²SCAN), the middle-range hybrid HISS and plain r²SCAN. Each has its own band edges and its own curves, along the line between the two charges' minima. A small v is a vacancy. These missed their lab check: half of 16 in HSE06 were 0.12 to 2.3 eV where the measured activation energy is under 0.09, so a high one doesn't show that the real capture is slow."], "members": [{"member": "(+3/+2)", "note": "It lies on site 2 of O's 2 kinds (3 Hf at a mean 2.08 Å in the crystal). Its own record has further notes. In C_O–La_Hf(+3), C has left its site. In C_O–La_Hf(+2), C has left its site. HSE06's, HISS's and r²SCAN's rest on an extended curve."}, {"member": "(+1/0)", "note": "It lies on site 2 of O's 2 kinds (3 Hf at a mean 2.08 Å in the crystal). +1 is never the stable charge. Its own record has further notes. In C_O–La_Hf(+1), C has left its site. In C_O–La_Hf(0), C has left its site."}, {"member": "(0/-1)", "note": "It lies on site 1 of O's 2 kinds (4 Hf at a mean 2.20 Å in the crystal)."}, {"member": "(-2/-3)", "note": "It lies on site 1 of O's 2 kinds (4 Hf at a mean 2.20 Å in the crystal). Its own record has further notes.", "r²SCAN": 0.08}]}, {"quantity": "the classical barrier to capturing a hole, in eV, where the level is in the gap and the curves give one under 2.5", "methods_and_checks": ["DFT, in supercells of 120 to 224 sites, with the screened hybrid HSE06, r²SCAN with 1/ε∞ of exact exchange (DD-r²SCAN), the middle-range hybrid HISS and plain r²SCAN. Each has its own band edges and its own curves, along the line between the two charges' minima. A small v is a vacancy. These missed their lab check: half of 16 in HSE06 were 0.12 to 2.3 eV where the measured activation energy is under 0.09, so a high one doesn't show that the real capture is slow."], "members": [{"member": "(+3/+2)", "note": "It lies on site 2 of O's 2 kinds (3 Hf at a mean 2.08 Å in the crystal). Its own record has further notes. In C_O–La_Hf(+3), C has left its site. In C_O–La_Hf(+2), C has left its site."}, {"member": "(+1/0)", "note": "It lies on site 2 of O's 2 kinds (3 Hf at a mean 2.08 Å in the crystal). +1 is never the stable charge. Its own record has further notes. In C_O–La_Hf(+1), C has left its site. In C_O–La_Hf(0), C has left its site. r²SCAN's rests on an extended curve."}, {"member": "(0/-1)", "note": "It lies on site 1 of O's 2 kinds (4 Hf at a mean 2.20 Å in the crystal)."}, {"member": "(-2/-3)", "note": "It lies on site 1 of O's 2 kinds (4 Hf at a mean 2.20 Å in the crystal). Its own record has further notes."}]}]}